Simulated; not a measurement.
{"formula": "RbInAs2O7", "space_group": "P-1", "property": "electric field gradients and quadrupole couplings", "method": {"name": "r²SCAN", "program": "dft", "known_error": "In our tests on 74 crystals, 83 quadrupole couplings of various elements lay typically 10% from the measured ones, and within 25% four times in five, though small ones can be far off."}, "notes": ["The gradients are for atoms at rest. Vzz is the tensor's principal value of largest size. A coupling is the size of eQVzz/h, for the isotope's tabulated quadrupole moment Q (Stone, IAEA, INDC(NDS)-0833, 2021). A site's number counts its element's sites in the structure's order.", "Spin–orbit coupling is left out, which can move the gradients at and beside In. In our tests it moved some heavy elements' by next to nothing, and Bi's in Bi₂Se₃ by over half.", "The remaining notes are on the crystal's structure and ground state.", "The gap in r²SCAN is typically 20 to 30% too narrow, by our tests."], "caution": "Some of these results are doubtful; see the notes after them.", "values": {"sites": {"Rb1": {"Vzz_1e21_V_per_m2": 2.21, "asymmetry": 0.45, "isotope": "87Rb", "quadrupole_coupling_size_MHz": 7.14, "highest_NQR_line_MHz": 3.69}, "Rb2": {"Vzz_1e21_V_per_m2": -4.29, "asymmetry": 0.16, "isotope": "87Rb", "quadrupole_coupling_size_MHz": 13.8, "highest_NQR_line_MHz": 6.95}, "In1": {"Vzz_1e21_V_per_m2": -3.72, "asymmetry": 0.9, "isotope": "115In", "quadrupole_coupling_size_MHz": 69.5, "highest_NQR_line_MHz": 10.8}, "In2": {"Vzz_1e21_V_per_m2": -4.84, "asymmetry": 0.79, "isotope": "115In", "quadrupole_coupling_size_MHz": 90.4, "highest_NQR_line_MHz": 14.3}, "As1": {"Vzz_1e21_V_per_m2": 11.1, "asymmetry": 0.21, "Vzz_axis": "towards a neighbouring O", "isotope": "75As", "quadrupole_coupling_size_MHz": 83.4, "highest_NQR_line_MHz": 42.0}, "As2": {"Vzz_1e21_V_per_m2": 11.8, "asymmetry": 0.17, "Vzz_axis": "towards a neighbouring O", "isotope": "75As", "quadrupole_coupling_size_MHz": 88.7, "highest_NQR_line_MHz": 44.6}, "As3": {"Vzz_1e21_V_per_m2": 11.3, "asymmetry": 0.04, "Vzz_axis": "towards a neighbouring O", "isotope": "75As", "quadrupole_coupling_size_MHz": 85.0, "highest_NQR_line_MHz": 42.5}, "As4": {"Vzz_1e21_V_per_m2": 11.5, "asymmetry": 0.12, "Vzz_axis": "towards a neighbouring O", "isotope": "75As", "quadrupole_coupling_size_MHz": 86.7, "highest_NQR_line_MHz": 43.4}, "O1": {"Vzz_1e21_V_per_m2": 13.5, "asymmetry": 0.32, "isotope": "17O", "quadrupole_coupling_size_MHz": 8.34, "highest_NQR_line_MHz": 2.45}, "O2": {"Vzz_1e21_V_per_m2": 13.7, "asymmetry": 0.32, "isotope": "17O", "quadrupole_coupling_size_MHz": 8.45, "highest_NQR_line_MHz": 2.49}, "O3": {"Vzz_1e21_V_per_m2": 13.4, "asymmetry": 0.31, "isotope": "17O", "quadrupole_coupling_size_MHz": 8.27, "highest_NQR_line_MHz": 2.43}, "O4": {"Vzz_1e21_V_per_m2": 13.7, "asymmetry": 0.32, "isotope": "17O", "quadrupole_coupling_size_MHz": 8.51, "highest_NQR_line_MHz": 2.5}, "O5": {"Vzz_1e21_V_per_m2": 15.3, "asymmetry": 0.33, "isotope": "17O", "quadrupole_coupling_size_MHz": 9.45, "highest_NQR_line_MHz": 2.78}, "O6": {"Vzz_1e21_V_per_m2": 13.8, "asymmetry": 0.46, "isotope": "17O", "quadrupole_coupling_size_MHz": 8.56, "highest_NQR_line_MHz": 2.47}, "O7": {"Vzz_1e21_V_per_m2": 13.7, "asymmetry": 0.3, "isotope": "17O", "quadrupole_coupling_size_MHz": 8.5, "highest_NQR_line_MHz": 2.5}, "O8": {"Vzz_1e21_V_per_m2": 14.9, "asymmetry": 0.22, "isotope": "17O", "quadrupole_coupling_size_MHz": 9.2, "highest_NQR_line_MHz": 2.73}, "O9": {"Vzz_1e21_V_per_m2": 13.5, "asymmetry": 0.31, "isotope": "17O", "quadrupole_coupling_size_MHz": 8.37, "highest_NQR_line_MHz": 2.46}, "O10": {"Vzz_1e21_V_per_m2": 13.7, "asymmetry": 0.77, "isotope": "17O", "quadrupole_coupling_size_MHz": 8.46, "highest_NQR_line_MHz": 2.33}, "O11": {"Vzz_1e21_V_per_m2": 13.5, "asymmetry": 0.8, "isotope": "17O", "quadrupole_coupling_size_MHz": 8.37, "highest_NQR_line_MHz": 2.29}, "O12": {"Vzz_1e21_V_per_m2": 13.9, "asymmetry": 0.38, "isotope": "17O", "quadrupole_coupling_size_MHz": 8.59, "highest_NQR_line_MHz": 2.51}, "O13": {"Vzz_1e21_V_per_m2": 13.8, "asymmetry": 0.29, "isotope": "17O", "quadrupole_coupling_size_MHz": 8.55, "highest_NQR_line_MHz": 2.53}, "O14": {"Vzz_1e21_V_per_m2": 13.5, "asymmetry": 0.36, "isotope": "17O", "quadrupole_coupling_size_MHz": 8.35, "highest_NQR_line_MHz": 2.44}}}, "structure": {"cell": {"a": 7.874, "b": 8.701, "c": 10.54, "alpha": 88.76, "beta": 89.9, "gamma": 74.3}, "sites": [["Rb", "2i", 0.1613, 0.4586, 0.1805], ["Rb", "2i", 0.1906, 0.943, 0.3143], ["In", "2i", 0.2346, 0.2318, 0.6015], ["In", "2i", 0.2372, 0.7386, 0.9055], ["As", "2i", 0.127, 0.6687, 0.6016], ["As", "2i", 0.1556, 0.1489, 0.9263], ["As", "2i", 0.4305, 0.3267, 0.8592], ["As", "2i", 0.448, 0.7982, 0.6319], ["O", "2i", 0.0064, 0.2835, 0.0081], ["O", "2i", 0.0081, 0.7788, 0.4836], ["O", "2i", 0.0772, 0.7744, 0.7347], ["O", "2i", 0.1062, 0.1755, 0.7718], ["O", "2i", 0.107, 0.4846, 0.617], ["O", "2i", 0.1896, 0.9653, 0.9871], ["O", "2i", 0.2672, 0.4927, 0.8726], ["O", "2i", 0.3327, 0.9751, 0.574], ["O", "2i", 0.3424, 0.2591, 0.4178], ["O", "2i", 0.3485, 0.6584, 0.5647], ["O", "2i", 0.3608, 0.1878, 0.9556], ["O", "2i", 0.3752, 0.6635, 0.0849], ["O", "2i", 0.4529, 0.7683, 0.7898], ["O", "2i", 0.4547, 0.2533, 0.7121]], "relaxed_in": "r²SCAN", "starting_structure": "a calculated one from the Materials Project"}, "ground_state": {"method": "r²SCAN", "program": "dft", "energy_above_hull_meV_per_atom": 0, "magnetic_order": "none"}, "notes_on_the_results": {"notes": ["By Löwdin's projections, As2's p orbital along the axis of Vzz holds 0.66 electrons, and the two across it 0.66 each on average; As3's p orbital along the axis of Vzz holds 0.66 electrons, and the two across it 0.66 each on average; As4's p orbital along the axis of Vzz holds 0.67 electrons, and the two across it 0.66 each on average. These counts move charge from anions to cations, so they compare only between sites with like neighbours, and to about 0.03 electron. In our tests an imbalance of under 0.2 electron followed the gradient poorly.", "Where the asymmetry is near 1, Vzz's sign and axis say little."]}, "run_times": {"this_property": ["r²SCAN single point with electric field gradients (44 atoms, 60 k-points): 36 s on 16 vCPUs (AMD EPYC).", "r²SCAN single point (44 atoms, 60 k-points): 53 s on 16 vCPUs (AMD EPYC).", "Together these used 24 vCPU-minutes."]}}